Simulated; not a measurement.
{"formula": "KNa2NpO5", "space_group": "Immm", "property": "refractive index and optical absorption", "method": {"name": "r²SCAN by independent particles, moved to HSE06's gap, without excitons, local fields, phonons or spin–orbit coupling", "program": "dft", "known_error": "In our tests on 54 crystals with direct gaps over 1.2 eV, it missed the refractive index measured below the gap by 3% on average, while Abbe numbers were about a quarter too high, and absorption near the edge was often only half the measured."}, "notes": ["The onsets share the error of HSE06's gap. In our three tests on gaps that end in an empty f level, HSE06 without spin–orbit coupling lay 0 to 1.1 eV above the measured optical gap.", "Coordinates of k are in the reciprocal axes of the conventional cell.", "The remaining notes are on the crystal's structure and ground state.", "Where empty 5f levels set the gap, that in r²SCAN can be far narrower than a hybrid functional's, and we haven't tested it against measurement.", "With spin–orbit coupling a gap in r²SCAN is usually too narrow, so it needn't be nearer the real one than the gap without."], "caution": "Some of these results are doubtful; see the notes after them.", "values": {"refractive_index_at_long_wavelengths": 1.86, "electronic_permittivity": 3.46, "refractive_index_at_589_nm": 1.92, "refractive_index_at_589_nm_by_polarisation": {"along a": 1.89, "along b": 1.92, "along c": 1.94}, "birefringence_at_long_wavelengths": 0.054, "birefringence_at_589_nm": 0.041, "abbe_number": 20, "onset_of_direct_absorption_at_1_per_μm_eV": 4.22, "onset_above_band_gap_eV": 1.05, "onset_of_direct_absorption_at_10_per_μm_eV": 4.27, "direct_absorption_at_589_nm_per_μm": 0, "efficiency_of_an_ideal_solar_cell_0.5_μm_thick_by_direct_absorption_percent": 0.2}, "structure": {"cell": {"a": 4.331, "b": 5.94, "c": 10.871}, "sites": [["K", "2a", 0, 0, 0], ["Na", "4j", 0.5, 0, 0.2763], ["Np", "2c", 0.5, 0.5, 0], ["O", "2d", 0.5, 0, 0.5], ["O", "8l", 0, 0.2266, 0.3723]], "relaxed_in": "r²SCAN", "starting_structure": "a calculated one from the Alexandria database"}, "ground_state": {"method": "r²SCAN", "program": "dft", "energy_above_hull_meV_per_atom": 39, "magnetic_order": "none"}, "notes_on_the_results": {"notes": ["Every transition is moved up by 1.84 eV, which makes the least direct gap 3.24 eV, as in HSE06. The band gap in HSE06 is 3.18 eV, and without phonons nothing is absorbed between the two.", "The transition across r²SCAN's least direct gap, at a point near k = (0, 0.55, 0), is forbidden or nearly so: its Kane energy 2|p|²/m is under 0.01 eV. No transition at that point up to 3.0 eV higher has a mean Kane energy of 1 eV.", "Direct absorption that is under 1 per μm, but can still matter in a thick piece, begins at the least direct gap of 3.24 eV.", "The polarisations' onsets lie close together: their spread, from where one reaches 1 per μm to where all do, is 0.01 eV.", "Up to 10 eV, the mean ε₂, smoothed by 0.1 eV, has peaks of 5.0 at 4.5 eV, 3.9 at 6.4 eV and 6.3 at 8.5 eV.", "Sunlight (AM1.5G) offers 1.1 mA/cm² above the band gap of 3.18 eV, of which a film 500 nm thick on a mirror, with no reflection at its front, absorbs 0.1 by direct transitions. With only the radiative loss of a perfect absorber with that gap, a film's efficiency would be 0.2%. That is as uncertain as the absorption near the edge.", "The shift exceeds the gap that it corrects, so the strength of the absorption near the edge is uncertain. With an empty 5f shell, the real absorption can begin far under HSE06's gap. UO₃'s begins about 1 eV under it (Wei et al., Chem. Sci. 16, 6744, 2025), and uranyl salts absorb from 2.5 eV (Skrodzki et al., Sci. Rep. 8, 11629, 2018), though our HSE06 gives UO₂F₂ a gap of 5.0 eV. If p, d or f levels of Np form a band edge, spin–orbit coupling mixes them, which can brighten a weak or forbidden transition, though not one that parity forbids. r²SCAN misplaces the f levels of Np, so the transitions from or to them are unreliable.", "Spin–orbit coupling, which is left out, narrows the least direct gap by 0.42 eV, and may move the onsets by as much. A solar cell's efficiency could be far from this one."]}, "run_times": {"this_property": ["HSE06 single point with band energies (9 atoms, 135 k-points, bands at 6 k-points): 51 s on 16 vCPUs (AMD EPYC).", "r²SCAN single point with independent-particle optics, 2 runs (9 atoms, 120 k-points): 17 s (1 k-point for the optics, 25 empty bands) and 3.6 min (42 empty bands, k·p interpolation between the k-points) on 4 vCPUs (Intel Xeon).", "Together these used 29 vCPU-minutes."]}}